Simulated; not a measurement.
{"formula": "Cu2InAlSe3S", "space_group": "P1", "property": "relaxed structure and formation energy", "method": {"name": "r²SCAN", "program": "dft", "known_error": "On compounds other than oxides and halides in our tests, it missed measured formation enthalpies by 0.06 eV per atom and volumes by 1.6% on average. Its competing phases and elements may have used one too. Put on one zero, their energies agreed within 0.13 meV per atom in nine of ten, but about one magnetic run in fifty ended in another state."}, "notes": ["A learned potential took the relaxation's first steps, and DFT finished it. No distortion of lower symmetry was looked for, except any that an order of spins or orbitals brings, so the crystal may be unstable against one.", "The hull is built from a list of measured and predicted phases of these elements, in the same method. Most of those were relaxed by a learned potential and then loosely by DFT, which in a few left the potential's cell as it was.", "In our tests the cohesive energies of 22 transition metals missed by 0.4 eV per atom on average, and a compound carries its elements' errors in proportion.", "A label such as Cu1 counts that element's sites, in the structure's order.", "Our list of phases has no other structure of this formula, so none was compared.", "r²SCAN puts Cu's and Ag's filled d levels too high, so such a compound's gap is typically 0.6 to 1.1 eV too narrow, and can close."], "structure": {"cell": {"a": 5.62, "b": 5.626, "c": 6.855, "alpha": 113.94, "beta": 113.94, "gamma": 90.16}, "sites": [["Cu", "1a", 0, 0, 0], ["Cu", "1a", 0.2374, 0.7029, 0.472], ["In", "1a", 0.7251, 0.2295, 0.4848], ["Al", "1a", 0.4758, 0.473, 0.9921], ["Se", "1a", 0.1289, 0.624, 0.7517], ["Se", "1a", 0.5946, 0.0918, 0.7514], ["Se", "1a", 0.8626, 0.8275, 0.2236], ["S", "1a", 0.3441, 0.3604, 0.2231]], "relaxed_in": "r²SCAN", "before_relaxation": {"source": "a calculated one from the Open Quantum Materials Database", "space_group": "P1", "cell": {"a": 5.675, "b": 5.68, "c": 6.906, "alpha": 114.01, "beta": 114.01, "gamma": 90.16}, "sites": [["Cu", "1a", 0, 0, 0], ["Cu", "1a", 0.2383, 0.711, 0.4745], ["In", "1a", 0.7234, 0.2349, 0.4857], ["Al", "1a", 0.4752, 0.4759, 0.9941], ["Se", "1a", 0.1304, 0.6294, 0.753], ["Se", "1a", 0.5961, 0.0946, 0.7539], ["Se", "1a", 0.8628, 0.8311, 0.2246], ["S", "1a", 0.3398, 0.3645, 0.2236]]}}, "values": {"formation_energy_eV_per_atom": -0.686, "energy_above_hull_meV_per_atom": 24, "cohesive_energy_eV_per_atom": 3.73, "band_gap_eV": 0.8, "gap_is_direct": true, "least_direct_gap_eV": 0.8, "density_g_per_cm3": 5.04, "volume_Å3_per_atom": 22.17, "magnetic_order": "none", "dimensions_of_bonding": 3, "is_polar": true, "nearest_neighbours_Å": {"Cu–S": 2.27, "Al–S": 2.28, "Al–Se": 2.4, "In–S": 2.51}, "neighbours": {"Cu1 and Cu2": "1 S at 2.27 to 2.29 Å and 3 Se at 2.43 to 2.46 Å [CuSSe₃ tetrahedron, angles 99 to 117°]", "In": "1 S at 2.51 Å and 3 Se (2 at 2.59 and 1 at 2.60 Å) [InSSe₃ tetrahedron]", "Al": "1 S at 2.28 Å and 3 Se (1 at 2.40 and 2 at 2.41 Å) [AlSSe₃ tetrahedron, angles 107 to 113°]", "Se1, Se2 and Se3": "1 Al at 2.40 to 2.41 Å, 2 Cu at 2.43 to 2.46 Å and 1 In at 2.59 to 2.60 Å", "S": "2 Cu at 2.27 and 2.29 Å, 1 Al at 2.28 Å and 1 In at 2.51 Å"}, "shortest_distances_of_other_pairs_Å": {"Cu–Cu": 3.74, "Cu–Al": 3.8, "Cu–In": 3.83, "In–Al": 3.9}, "lowest_mixture_of_other_formulas": [{"formula": "CuInSe2", "space_group": "I-42d", "share_of_atoms": 0.5, "formation_energy_eV_per_atom": -0.559, "structure_is_from": "the Materials Project"}, {"formula": "CuAlS2", "space_group": "I-42d", "share_of_atoms": 0.25, "formation_energy_eV_per_atom": -0.971, "structure_is_from": "the Materials Project"}, {"formula": "CuAlSe2", "space_group": "I-42d", "share_of_atoms": 0.25, "formation_energy_eV_per_atom": -0.753, "structure_is_from": "the Materials Project"}], "energy_above_that_mixture_meV_per_atom": 24}, "notes_on_the_results": {"notes": ["Through its 3 Se and 1 S, each Cu shares corners with 4 Cu (Cu–S/Se–Cu 110 to 114°), 4 In and 4 Al. Through its 3 Se and 1 S, In shares corners with 8 Cu and 4 Al. Through its 3 Se and 1 S, Al shares corners with 8 Cu and 4 In.", "The formation energy is relative to fcc Cu, tetragonal In, fcc Al, trigonal Se and orthorhombic S₈.", "No moments survive from a start with parallel spins.", "The band gap is direct, at Γ."]}, "run_times": {"relaxation_and_ground_state": ["The learned potential PET-MAD, first guess at the structure, which DFT may not use (8 atoms): 9 s on 4 vCPUs (Intel Xeon).", "r²SCAN single point (8 atoms, 4×4×4 k-mesh, spin-polarised): 3 s on one H100 GPU.", "r²SCAN single point, 2 runs (8 atoms): 32 s (288 k-points) and 1.7 min (294 k-points) on 4 vCPUs.", "r²SCAN relaxation (8 atoms, 120 k-points, 4 steps): 55 s on 4 vCPUs (Intel Xeon).", "r²SCAN single point with band energies (8 atoms, 150 k-points, bands at 409 k-points): 19 s on 16 vCPUs (AMD EPYC).", "r²SCAN single point with band energies (8 atoms, 150 k-points, bands at 7 k-points): 27 s on 4 vCPUs (AMD EPYC).", "Together these used 20 vCPU-minutes and 3 s of an H100."]}}